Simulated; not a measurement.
{"formula": "ZrPdGe", "space_group": "Pnma", "property": "optical response and colour of a metal", "method": {"name": "r²SCAN", "program": "dft", "known_error": "In our tests on 21 metals, its reflectance near 633 nm missed the measured one by 4 percentage points in the median, but by 19 to 28 in copper, TiN and AuAl₂, and in an earlier test by 38 in VN."}, "notes": ["The spectrum is that of independent particles, without local fields or spin–orbit coupling. The free electrons' damping isn't calculated, but taken as 0.1 eV. The transitions between bands are smeared by 0.1 eV, and their lifetimes, which would smooth peaks and dips, are left out.", "A reflectance is a flat surface's at normal incidence, and the colour is that of its mirror reflection in daylight. They and ε are means over polarisations. The film is free-standing and has that mean ε, and the sunlight is AM1.5G. The sphere is far smaller than the wavelength, and a value for a range is a mean over photon energy."], "caution": "Some of these results are doubtful; see the notes after them.", "structure": {"cell": {"a": 6.707, "b": 3.963, "c": 7.736}, "sites": [["Zr", "4c", 0.0299, 0.25, 0.1849], ["Pd", "4c", 0.1412, 0.25, 0.5614], ["Ge", "4c", 0.2521, 0.25, 0.8773]], "relaxed_in": "r²SCAN", "starting_structure": "a calculated one from the Materials Project"}, "values": {"unscreened_plasma_energy_of_free_electrons_eV": null, "polarisation_of_plasmon_and_onset": "none, as they are those of the mean ε", "lowest_plasmon_eV": null, "interband_onset_eV": null, "reflectance_percent": {"450 nm": 48, "550 nm": 49, "633 nm": 54, "650 nm": 54}, "permittivity_at_633_nm": {"ε1": 4.1, "ε2": 23}, "interband_ε2": {"0.5 eV": 28, "0.75 eV": 26, "1 eV": 35, "1.25 eV": 35, "1.5 eV": 30, "2 eV": 22, "3 eV": 15, "5 eV": 9.2}, "colour_CIELAB": {"L*": 76, "a*": 1, "b*": 2, "C*": 2}, "sunlight_absorbed_by_an_opaque_piece_percent": 46, "daylight_through_a_10_nm_film_percent": 22, "width_of_hyperbolic_range_eV": 0.0, "absorption_of_a_small_sphere_in_water_um2_per_um3": {"400 to 700 nm": 13, "700 to 1350 nm": 3.5}, "mean_interband_ε2_from_800_to_2500_nm": 31}, "ground_state": {"method": "r²SCAN", "program": "dft", "energy_above_hull_meV_per_atom": 0, "magnetic_order": "none"}, "notes_on_the_results": {"notes": ["In this method it is a semimetal, whose few free carriers depend on how the Fermi level is smeared. Their plasma energy comes out about 1.0 eV (0.9 along a, 1.2 along b and 0.9 along c), which is too rough to count as a value, and the plasmon gets none either.", "Up to 8 eV, the mean ε₂ of the transitions between bands has a local peak of 35 at 1.2 eV. It is already over 1 at 0.3 eV, the lowest energy that is looked at, so no onset is given.", "At 633 nm, depending on the polarisation, it reflects 50% along a, 54% along b and 57% along c, a contrast of 7 points.", "The absorption of a small sphere of it in water has no strong, clear peak between 0.5 and 5 eV, but rises to 46 μm² per μm³ by 5 eV. The sphere's plasmon needs ε₁ near −3.5 and a small ε₂.", "From 2.75 eV to 5.70 eV, ε₁ is negative for one polarisation and positive for another, and that is the widest of several such stretches. But to count as hyperbolic it has to be larger in size than ε₂ in both, and no such range is 0.05 eV wide. Within that stretch it comes nearest at 4.84 eV, where ε is −1.8 + 8.7i along a, 1.7 + 8.8i along b and 1.4 + 8.0i along c."]}, "run_times": {"this_property": ["r²SCAN single point with independent-particle optics (12 atoms, 320 k-points, 101 empty bands): 59 min on 4 vCPUs (AMD EPYC)."]}}